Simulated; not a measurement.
{"formula": "NiSO4", "space_group": "Cmcm", "property": "band gap", "method": {"name": "HSE06, without phonons or spin–orbit coupling", "program": "dft", "known_error": "In our tests on 44 magnetic insulators of 3d metals, HSE06 missed the measured gap, mostly an edge of absorption, by 0.7 eV on average, and was usually too wide."}, "notes": ["Whether the gap is direct is judged in the zone of the magnetic cell, which is twice as large as the crystal's primitive cell and folds its bands.", "Excitations within a partly filled d shell can absorb light far below this gap.", "The remaining notes are on the crystal's structure and ground state.", "r²SCAN+U can choose the wrong magnetic order, or give one to a crystal that really has none."], "values": {"band_gap_eV": 5.02, "gap_type": "indirect", "least_direct_gap_eV": 5.25, "sizes_of_the_largest_moments_within_atomic_spheres_μB": {"Ni": 1.74}}, "measured": ["Measured: ordered moment 2.1 μB (CrVO4 type, for Ni, neutron diffraction).", "Measured: ordered moment 2.1 μB (orthorhombic, for Ni, 4.2 K)."], "structure": {"cell": {"a": 5.171, "b": 7.864, "c": 6.323}, "sites": [["Ni", "4a", 0, 0, 0], ["S", "4c", 0, 0.3516, 0.25], ["O", "8f", 0, 0.2516, 0.0564], ["O", "8g", 0.2352, 0.465, 0.25]], "relaxed_in": "r²SCAN+U (U = 2.4 eV on Ni)", "starting_structure": "a measured one from the Crystallography Open Database"}, "ground_state": {"method": "r²SCAN+U", "program": "dft", "energy_above_hull_meV_per_atom": 0, "band_gap_eV": 3.74, "magnetic_order": "antiferromagnetic"}, "run_times": {"this_property": ["HSE06 single point with band energies (24 atoms, 24 k-points, bands at 2 k-points, spin-polarised): 5.1 min on 16 vCPUs (Intel Xeon)."]}}